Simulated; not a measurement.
{"formula": "RbIn2NpBr6", "space_group": "R3", "property": "magnetic ground state among collinear orders", "method": {"name": "r²SCAN+rVV10", "program": "dft", "known_error": "On compounds of Ce, Yb and the actinides in our tests, it told rightly whether a magnet has a net moment or is an antiferromagnet in 29 of 41, and gave moments to 30 of 43 that have no magnetic order."}, "notes": ["The moments are spins alone, and a site's is that within a sphere whose radius is about 0.4 of its atom's shortest bond.", "The values with spin–orbit coupling rest on a further run, with no atom moved and the spins started along c. All the others leave it out. A small change in an actinide's spin doesn't show that the coupling matters little.", "A partly filled 5f shell has several states in r²SCAN, and a calculation can end in one that is up to 0.1 eV per atom above the lowest, with another gap and another ranking of the magnetic orders.", "The moments on neptunium are the spins alone, without the orbital moment, which opposes the spin and is usually as large or larger. The real moments on neptunium, and their order, may be quite different, or they may vanish.", "r²SCAN puts the filled 5f levels of neptunium too high and the empty ones too low, so the real gap may be much wider than r²SCAN's, as it was by 1.5 to 2 eV in our tests of three dioxides."], "caution": "Some of these results are doubtful; see the notes after them.", "structure": {"cell": {"a": 8.324, "c": 18.881}, "sites": [["Rb", "3a", 0, 0, 0], ["In", "3a", 0, 0, 0.2313], ["In", "3a", 0, 0, 0.7522], ["Np", "3a", 0, 0, 0.5293], ["Br", "9b", 0.0701, 0.3399, 0.1204], ["Br", "9b", 0.0823, 0.6873, 0.2992]], "relaxed_in": "r²SCAN+rVV10", "starting_structure": "a calculated one from the Alexandria database"}, "values": {"magnetic_order": "ferromagnetic", "kind_of_order_is_decided_in_this_method": false, "net_moment_μB_per_formula_unit": 4.0, "magnetisation_T": 0.12, "site_moments_μB": {"Np": 3.75}, "with_spin_orbit": {"sizes_of_spin_moments_μB": {"Np": 3.62}, "net_spin_moment_μB_per_formula_unit": 3.88}, "without_it_on_the_same_k_points": {"sizes_of_spin_moments_μB": {"Np": 3.75}, "net_spin_moment_μB_per_formula_unit": 4.0}, "list_of_orders": [{"order": "spins opposed in 1/3 of the Np–Np pairs at 7.92 Å", "energy_meV_per_magnetic_atom": -0.4}, {"order": "spins opposed in 2/3 of the Np–Np pairs at 7.92 Å", "energy_meV_per_magnetic_atom": -0.3}, {"order": "spins opposed in all of the Np–Np pairs at 7.92 Å", "energy_meV_per_magnetic_atom": -0.3}, {"order": "parallel spins", "energy_meV_per_magnetic_atom": 0}]}, "ground_state": {"method": "r²SCAN+rVV10", "program": "dft", "energy_above_hull_meV_per_atom": 80}, "notes_on_the_results": {"notes": ["By their coarse meshes of k-points, the list's energies can be several meV off.", "The crystal's relaxation moved far from the starting structure.", "The magnetic order is undecided, since the lowest states are too close to rank with confidence. One of them has opposed spins and no net moment, and the values are for another. The spins lie 7.9 Å or more apart and hardly couple, so they would be paramagnetic at all but the lowest temperatures.", "This is the lowest state found from eight collinear starts. The list's distances and energies, per Np, are from rougher runs with fewer k-points, on the structure relaxed from parallel spins. With the full k-points, and relaxed only where that promised a gain, the best other state lies 0.1 meV per Np higher."]}}